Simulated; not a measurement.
{"fragment": "cyclo[C(CCH)CCHCHCH]", "formula": "C7H4", "covered_by": "O*, 16 in the cell, or 15.0 a nm²", "face": "Rh(211)", "about": "Part of a network of reactions for the thermal atomic layer deposition of Rh on itself. The slab was cut from the crystal at rev-vdW-DF2's lattice (a = 3.811 Å), and is 8.4 Å thick, with its lowest 50% of atoms held. It has (111) terraces three atoms wide, between (100) steps. In rev-vdW-DF2's tests of this slab with Cl, CO and an adatom, a finer k-mesh than the energies' moved an energy of adsorption by up to 0.02 eV (1.3%), a wider cell (where the site was the same) by 0.006 eV (0.4%), and more held layers by 0.03 eV (1.7%), where the percentages are of those energies' mean size. The clean slab has no moment in rev-vdW-DF2, but r²SCAN+rVV10 has a magnetic state that is 2 meV an atom lower, which isn't used.", "method": "Plane-wave PAW DFT in our DFT code. rev-vdW-DF2 made the structures and vibrations, from starts that learned potentials proposed, and r²SCAN+rVV10, optB88-vdW and RPBE are single points on those structures. optB88-vdW is close kin to rev-vdW-DF2, so their agreement shows little. RPBE has no dispersion, so it binds large fragments too weakly, to the slab and to each other. A star marks what is adsorbed. Energies are electronic, with no zero-point energy unless they say so. PET-MAD ran with D3 dispersion. The slab is Rh72, with its lowest 36 atoms held, in a cell of 1.07 nm² by 27.5 Å, with a dipole correction. Its k-mesh is 2×2 shifted for structures and 3×3 for energies, which are extrapolated from a Gaussian smearing of 0.2 eV. Each energy had a search for lower electronic states. rev-vdW-DF2's also tested for a magnet, and the other methods have spin only where it found one. In a bond or a structure the slab's atoms are marked (s) and the layer's (l), and z is from the slab's highest atom under the layer alone. Atoms count as bonded within 1.22 times the sum of their covalent radii plus 0.1 Å, and hollows of different stacking aren't told apart. Wavenumbers are with the slab held still, so by the reduced mass the stretch of a bond to one of its atoms is too low, by up to about half where that atom is much the lighter. The layer is held still too, so the stretch of a heavy atom's bond to one of its light atoms can be several times too low. The layer's copies are spectators, and whatever the equation names is added to them. Every structure has that same count, which stay whole on the slab but are arranged anew, and its energy is taken against the layer alone, as its own search arranged it, which needn't be the lowest way. What is added can squeeze the spectators into the rest of a small cell, which can cost more than on a wide face at this coverage. Only a metal atom that is added, bare or in a complex, may bond to spectators, and not if one of its ligands is their like. Any other bond to one counts as another species, and so as another step. Whether such a layer would form, or last at a process's temperature, isn't tested here.", "the_layer_alone_in_rev-vdW-DF2": {"copies_by_their_bonds": {"O to 3 Rh": 10, "O to 2 Rh": 4, "O to 4 Rh": 2}}, "known_errors": ["Against 9 binding energies of H, O and small molecules on Ru, Rh and Ir, derived from measurements, the mean absolute error was 0.33 eV (29% of the mean size) in rev-vdW-DF2, 0.49 (43%) in r²SCAN+rVV10, 0.33 (29%) in optB88-vdW and 0.29 (25%) in RPBE. In rev-vdW-DF2, all of them were too strong. RPBE's error is mostly that of NH₃ and two alkanes, which it binds too weakly or not at all. In rev-vdW-DF2, 7 differences between them of over 0.2 eV (0.61 on average) were 25% off, and 100% had the right sign. So rev-vdW-DF2 missed our pass mark (0.2 eV and 25%, with differences under 50% off and 85% right in sign). Trends between faces are barely tested. No measured case had a halogen, a precursor or a large ligand, or was on Mo or a compound.", "That check is of clean faces. Among spectators only two values were checked, water's binding among O on Ru and CO's barrier to burning among O on Rh (with 0.44 of a layer, against the measured 0.5), and the mean absolute error was 0.18 eV (20% of the mean size) in rev-vdW-DF2, 0.33 (37%) in r²SCAN+rVV10, 0.18 (21%) in optB88-vdW and 0.27 (30%) in RPBE. These are too few for a pass.", "A lower arrangement may exist. A fragment that is no step's reactant has seldom had such a start.", "Of 161 random states and tops on covered faces, a search twice as long from another seed found one lower by over 0.1 eV for 29 (18%), by 1.12 eV at most, and only a higher one for 25. It found one for 1 of the 2 that had none.", "In 14 random cases with no spin in the narrower cells, VASP's r²SCAN+rVV10 gave the saddles' heights over their two ends within 0.008 eV of this program's on average (1.0% of their mean size), and 0.04 eV at worst."], "search": "The learned potential PET-MAD relaxed 124 starts, and then 96 changes to the lowest. Some were set aside, as two spectators came within bonding distance (78 starts); it bonded to a spectator (21 starts); one of the slab's atoms left its site (19 starts); a spectator rose out of contact with the slab (5 starts). Another learned potential relaxed the lowest again. DFT relaxed 4 of the proposed structures.", "reaction": "7 CH4(g) → cyclo[C(CCH)CCHCHCH]* + 12 H2(g)", "its_energy_eV": {"covered": {"rev-vdW-DF2": 11.01, "r²SCAN+rVV10": 12.21, "optB88-vdW": 10.66, "RPBE": 12.63, "range": "1.97 eV, 17% of their mean size (1.55 eV without RPBE)", "signs": "agree"}, "clean": {"rev-vdW-DF2": 6.43, "r²SCAN+rVV10": 7.05, "optB88-vdW": 6.7, "RPBE": 9.31}}, "rise_from_the_clean_face_eV": {"rev-vdW-DF2": 4.58, "r²SCAN+rVV10": 5.16, "optB88-vdW": 3.95, "RPBE": 3.33, "range": "1.83 eV, 43% of their mean size (1.21 eV without RPBE)", "signs": "agree"}, "in_rev-vdW-DF2": {"bonded": "C to 2 Rh", "bonded_on_the_clean_face": "C to 2 Rh (×3); C to 1 Rh (×3); C to 3 Rh", "bonds_to_the_slab_Å": {"C5–Rh(s)": [2.0, 2.12]}, "own_bonds_Å": {"C1–C3": 1.22, "C3–C4": 1.4, "C4–C5": 1.5, "C5–C6": 1.46, "C6–C8": 1.37, "C4–C10": 1.38, "C8–C10": 1.44}, "bader_charge_e": 0.12, "bader_charges_e": {"C1": -0.07, "C3": -0.14, "C4": 0.08, "C5": -0.16, "C6": -0.0, "C8": -0.0, "C10": 0.01}, "work_function_eV": {"the_layer_alone": 6.7, "with_it": 5.59}, "wavenumbers_cm-1": "47 65 79 144 183 232 256 257 428 522 541 563 599 631 665 724 750 831 911 923 998 1058 1103 1184 1217 1347 1386 1499 2091 3123 3139 3157 3362", "to_the_nearest_spectators_Å": ["C5–O(l) 2.62", "C5–O(l) 2.77", "C6–O(l) 2.79"], "structure_Å": "C1 0.00 0.00 2.58; H2 0.78 0.74 2.52; C3 -0.87 -0.85 2.65; C4 -1.85 -1.82 2.86; C5 -2.28 -2.91 1.93; C6 -3.24 -3.73 2.67; H7 -3.72 -4.62 2.29; C8 -3.42 -3.15 3.90; H9 -4.09 -3.52 4.68; C10 -2.58 -1.99 4.02; H11 -2.50 -1.34 4.90; Rh(s) -3.01 -2.22 0.06; Rh(s) -0.97 -3.76 0.68; O(l) -1.01 -1.98 -0.17; O(l) -4.00 -0.93 1.04; O(l) -4.51 -3.51 0.20"}, "doubts": ["Some of these results are doubtful; see the notes after them."], "notes_on_the_results": {"doubts": ["cyclo[C(CCH)CCHCHCH]*, with the layer, moves an atom of the slab by about 1.43 Å, so it doesn't simply lie on the face as that was cut."]}, "run_times": ["a search for a fragment's layers with the learned potential PET-MAD (97 atoms): 5,657 s on 16 vCPUs (AMD EPYC).", "anneals by molecular dynamics, and relaxations with a learned potential, and not DFT (88 atoms): 49 s on one shared H100.", "relaxations with a learned potential, and not DFT, 2 runs (88 to 99 atoms): 1 to 2 s each on one shared H100.", "rev-vdW-DF2 relaxation of a slab in our DFT code, 9 runs (88 to 99 atoms): 73 to 641 s each on 16 vCPUs (AMD EPYC, Intel Xeon).", "rev-vdW-DF2 single point on a slab in our DFT code, with a search for lower electronic states, 4 runs (88 to 99 atoms): 38 to 1,759 s each on 16 vCPUs (AMD EPYC, Intel Xeon).", "a search for a fragment's poses with the learned potential PET-MAD (83 atoms): 689 s on 16 vCPUs (AMD EPYC).", "a search for a fragment's poses among spectators with the learned potential PET-MAD (99 atoms): 1,088 s on 16 vCPUs (AMD EPYC).", "a search for spectators' places around a held fragment with the learned potential PET-MAD (99 atoms): 489 s on 16 vCPUs (AMD EPYC).", "r²SCAN+rVV10 single point on a slab in our DFT code, with a search for lower electronic states, 2 runs (88 to 99 atoms): 198 to 413 s each on 16 vCPUs (AMD EPYC, Intel Xeon).", "optB88-vdW single point on a slab in our DFT code, with a search for lower electronic states, 2 runs (88 to 99 atoms): 54 to 139 s each on 16 vCPUs (AMD EPYC, Intel Xeon).", "RPBE single point on a slab in our DFT code, with a search for lower electronic states, 2 runs (88 to 99 atoms): 39 to 135 s each on 16 vCPUs (AMD EPYC, Intel Xeon).", "rev-vdW-DF2 force constants of an adsorbate by finite differences in our DFT code, 2 runs (99 atoms): 707 to 916 s each on 16 vCPUs (AMD EPYC, Intel Xeon)."]}